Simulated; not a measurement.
{"conductor": "Rh (fcc)", "space_group": "Fm-3m (225)", "shape": "a free-standing (100) film", "atoms_in_the_bare_cut's_repeat": "Rh", "nominal_thickness_nm_at_r²SCAN's_lattice": 0.19, "series": ["The (100) films of Rh (fcc)"], "about": "The ballistic conductance counts the channels that are open along the current, with the atoms at rest. It's the most that this perfect periodic structure could pass, with ideal contacts, and isn't a resistivity: a real line conducts far less once it's longer than a mean free path, and roughness can scatter its surface's states most.", "method": "Plane-wave PAW DFT in VASP, in r²SCAN, PBEsol and RPBE, at 450 eV, with the datasets Rh_pv, about 15 Å of vacuum and no dipole correction. The structure is r²SCAN's, and in PBEsol and RPBE it's scaled evenly to that method's own bulk volume, without being relaxed again. The self-consistent run, which gives the work function, has a Gaussian smearing of 0.06 eV, and k-points that span 60 Å or more. In its fixed potential we took the bands and their slopes at 1073 k-points in r²SCAN, on a mesh that is 3 times as fine near the Fermi level. Our own script then continued each level linearly across its cell of that mesh, found the chemical potential at 300 K, and averaged the number of open channels over the electrons' energies. The bulk's values are calculated likewise, along the same direction. The nominal thickness is that of a layer that holds the conductor's atoms at the bulk's mean volume for an atom. The excess energy is at 0 K, over as much of the bulk crystal as its atoms make. 1 fΩ m² is 10⁻¹⁵ Ω m², and one quantum is 77.5 µS.", "structure_found_by": "It's a flat cut through the crystal. It keeps r²SCAN's bulk lattice along its plane, in the shortest repeat. PBEsol relaxed all its atoms, both as cut and from a shaken start with no symmetry. The shaken one ended no lower, to within 3 meV, so r²SCAN then relaxed the other. Longer repeats and other packings weren't searched, so it needn't be the lowest form, and a real film might reconstruct or break up. r²SCAN's relaxation has 0.1 eV of smearing, and k-points that span 40 Å or more. With those it also tried a start with parallel moments. The cell is 0.242 eV lower with moments, so it was relaxed again with them, and the other methods start from those. Each method's final run also started from larger moments, whose state is taken, with no further relaxation, if it's over 3 meV lower. Another magnetic order may be lower still.", "tests": "Our sums gave free electrons' exact conductance within 1% in one, two and three dimensions, but they can miscount at a node or a small gap, usually upwards, unless the mesh there is very fine. Several metals' bulk conductances are within about 1% of those that a second code, our DFT code, gave by another method, and CoSi's and CuAl2's within 3%. A finer mesh moved most tested bulks' by at most about 1%. In seven films, of Cu, Ru, Mo, NiAl, MoP, CoSi and NbAs, a cutoff of 600 eV, 5 Å more vacuum, denser k-points or a finer mesh for the bands moved r²SCAN's conductance by at most 1.1%, its excess energy by 0.4% and its work function by 0.03 eV (0.7%). ", "lab_check": "The conductance hasn't been checked against measurements. The work functions missed our check, on 24 clean faces of ten elements, in films of 1.5 nm or more, against Derry, Kern and Worth's recommended values (as arXiv:1902.07811 quotes them). On average r²SCAN's were 0.28 eV (5.9%) off, PBEsol's 0.20 eV (4.2%) and RPBE's 0.41 eV (8.7%), mostly too low, where our mark was 5%. Their changes between faces were 38 to 43% off, against a mark of 35%, though about 89% had the right sign.", "doubts": ["Some of these results are doubtful; see the notes after them."], "results": {"r²SCAN": {"ballistic_conductance_along": {"[011]": {"in_quanta_of_2e2_over_h_per_nm_of_width": 6.44, "per_area_of_the_cross_section_per_fOhm_m2": 2.62, "the_bulk's_per_fOhm_m2": 2.31, "over_the_bulk's": 1.13, "quanta_with_the_chemical_potential_shifted_by_eV": {"-0.2": 6.31, "-0.1": 6.4, "+0.1": 6.29, "+0.2": 6.17}, "percent_in_the_up_spin": 29, "conductivity_over_the_bulk's_if_all_states_had_one_lifetime": 1.21}, "[001]": {"in_quanta_of_2e2_over_h_per_nm_of_width": 7.21, "per_area_of_the_cross_section_per_fOhm_m2": 2.94, "the_bulk's_per_fOhm_m2": 2.38, "over_the_bulk's": 1.24, "quanta_with_the_chemical_potential_shifted_by_eV": {"-0.2": 7.3, "-0.1": 7.3, "+0.1": 7.03, "+0.2": 6.8}, "percent_in_the_up_spin": 26, "conductivity_over_the_bulk's_if_all_states_had_one_lifetime": 1.21}}, "density_of_states_at_the_chemical_potential_per_eV_and_atom_of_the_conductor": 1.73, "the_bulk's_density_of_states": 1.23, "work_function_eV": 5.31, "excess_energy_eV_per_atom": 2.364, "excess_energy_per_nominal_surface_J_m2": 2.62, "moments_in_the_atoms'_spheres_muB": {"least": 1.53, "most": 1.53, "sum": 1.53}}, "PBEsol": {"lengths_scaled_by": 0.9935, "ballistic_conductance_along": {"[011]": {"in_quanta_of_2e2_over_h_per_nm_of_width": 6.68, "per_area_of_the_cross_section_per_fOhm_m2": 2.74, "the_bulk's_per_fOhm_m2": 2.33, "over_the_bulk's": 1.18, "quanta_with_the_chemical_potential_shifted_by_eV": {"-0.2": 7.2, "-0.1": 6.88, "+0.1": 6.58, "+0.2": 6.36}, "percent_in_the_up_spin": 37, "conductivity_over_the_bulk's_if_all_states_had_one_lifetime": 1.1}, "[001]": {"in_quanta_of_2e2_over_h_per_nm_of_width": 7.35, "per_area_of_the_cross_section_per_fOhm_m2": 3.01, "the_bulk's_per_fOhm_m2": 2.39, "over_the_bulk's": 1.26, "quanta_with_the_chemical_potential_shifted_by_eV": {"-0.2": 7.89, "-0.1": 7.59, "+0.1": 7.07, "+0.2": 6.74}, "percent_in_the_up_spin": 33, "conductivity_over_the_bulk's_if_all_states_had_one_lifetime": 1.1}}, "density_of_states_at_the_chemical_potential_per_eV_and_atom_of_the_conductor": 1.95, "the_bulk's_density_of_states": 1.24, "work_function_eV": 5.56, "excess_energy_eV_per_atom": 2.674, "excess_energy_per_nominal_surface_J_m2": 3.0, "moments_in_the_atoms'_spheres_muB": {"least": 1.32, "most": 1.32, "sum": 1.32}}, "RPBE": {"lengths_scaled_by": 1.0128, "ballistic_conductance_along": {"[011]": {"in_quanta_of_2e2_over_h_per_nm_of_width": 6.43, "per_area_of_the_cross_section_per_fOhm_m2": 2.59, "the_bulk's_per_fOhm_m2": 2.26, "over_the_bulk's": 1.14, "quanta_with_the_chemical_potential_shifted_by_eV": {"-0.2": 6.95, "-0.1": 6.67, "+0.1": 6.1, "+0.2": 5.8}, "percent_in_the_up_spin": 33, "conductivity_over_the_bulk's_if_all_states_had_one_lifetime": 1.14}, "[001]": {"in_quanta_of_2e2_over_h_per_nm_of_width": 7.17, "per_area_of_the_cross_section_per_fOhm_m2": 2.89, "the_bulk's_per_fOhm_m2": 2.33, "over_the_bulk's": 1.24, "quanta_with_the_chemical_potential_shifted_by_eV": {"-0.2": 7.74, "-0.1": 7.42, "+0.1": 6.68, "+0.2": 6.21}, "percent_in_the_up_spin": 29, "conductivity_over_the_bulk's_if_all_states_had_one_lifetime": 1.14}}, "density_of_states_at_the_chemical_potential_per_eV_and_atom_of_the_conductor": 2.09, "the_bulk's_density_of_states": 1.38, "work_function_eV": 5.22, "excess_energy_eV_per_atom": 2.055, "excess_energy_per_nominal_surface_J_m2": 2.22, "moments_in_the_atoms'_spheres_muB": {"least": 1.42, "most": 1.42, "sum": 1.42}}, "PBEsol+SOC": {"no_result": "It's magnetic in PBEsol, and we added spin–orbit coupling only where there are no moments."}}, "agreement_on_the_conductance_per_area": {"[011]": {"range_across_methods_as_percent_of_their_mean": 6, "it_is": "above the bulk's in every method"}, "[001]": {"range_across_methods_as_percent_of_their_mean": 4, "it_is": "above the bulk's in every method"}}, "inside_the_film": {"about": "In r²SCAN. The shares of the conductance along [011] weigh each state by its projections on the atoms' spheres, which favour d orbitals.", "layers": 1, "percent_of_the_conductance_by_layer_from_the_top": [["Rh", 100.0]]}, "structure_in_r²SCAN": {"repeat_A": [[2.6902, 0.0, 0.0], [0.0, 2.6902, 0.0]], "currents'_directions": {"[011]": [1.0, 0.0, 0.0], "[001]": [0.707, 0.707, 0.0]}, "atoms_A": [["Rh", 0.0, 0.0, 7.5]], "their_moments_muB": [1.57]}, "notes_on_the_results": {"doubts": ["It has moments in r²SCAN, unlike the bulk in these runs. r²SCAN tends to overestimate a metal's moments, so they may be too large or spurious."]}, "run_times": ["r²SCAN relaxation of a bulk crystal, in VASP, 2 runs (1 atoms): 15 to 30 s each on 16 vCPUs (AMD EPYC).", "r²SCAN bands of a bulk crystal, in VASP (1 atoms): 231 s on 16 vCPUs (Intel Xeon).", "PBEsol relaxation of a bulk crystal, in VASP, 2 runs (1 atoms): 5 to 12 s each on 16 vCPUs (AMD EPYC).", "PBEsol bands of a bulk crystal, in VASP (1 atoms): 99 s on 16 vCPUs (AMD EPYC).", "RPBE relaxation of a bulk crystal, in VASP, 2 runs (1 atoms): 14 to 16 s each on 16 vCPUs (AMD EPYC).", "RPBE bands of a bulk crystal, in VASP (1 atoms): 103 s on 16 vCPUs (AMD EPYC).", "PBEsol bands with spin–orbit coupling of a bulk crystal, in VASP (1 atoms): 323 s on 16 vCPUs (AMD EPYC).", "PBEsol relaxation of a film, in VASP, 2 runs (1 atoms): 5 to 13 s each on 16 vCPUs (AMD EPYC).", "r²SCAN relaxation of a film, in VASP, 2 runs (1 atoms): 14 to 33 s each on 16 vCPUs (AMD EPYC).", "r²SCAN single point of a film, in VASP, 2 runs (1 atoms): 60 to 88 s each on 16 vCPUs (AMD EPYC, Intel Xeon).", "r²SCAN bands of a film, in VASP (1 atoms): 613 s on 16 vCPUs (AMD EPYC).", "r²SCAN single point of a bulk crystal, in VASP (1 atoms): 55 s on 16 vCPUs (AMD EPYC).", "PBEsol bands of a film, in VASP (1 atoms): 203 s on 16 vCPUs (AMD EPYC).", "PBEsol single point of a film, in VASP (1 atoms): 69 s on 16 vCPUs (AMD EPYC).", "PBEsol single point of a bulk crystal, in VASP (1 atoms): 31 s on 16 vCPUs (AMD EPYC).", "RPBE bands of a film, in VASP (1 atoms): 402 s on 16 vCPUs (Intel Xeon).", "RPBE single point of a film, in VASP (1 atoms): 79 s on 16 vCPUs (AMD EPYC).", "RPBE single point of a bulk crystal, in VASP (1 atoms): 21 s on 16 vCPUs (AMD EPYC)."]}